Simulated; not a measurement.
{"formula": "BiScF6", "space_group": "R-3", "property": "elastic stiffness", "method": {"name": "r²SCAN, from the stresses under strains of about 1% with the atoms relaxed, at 0 K", "program": "dft", "known_error": "In our tests of r²SCAN on semiconductors and insulators without moments, the bulk modulus was typically 6% from the measured one (167 crystals), and the shear modulus 4%, mostly too high (57)."}, "notes": ["The constants are the independent ones, in Voigt's notation, with x along a and y in the plane of a and b.", "The first three moduli are a polycrystal's, as Hill's means of Reuss's and Voigt's bounds, and they give the sound speeds and the Debye temperature. The hydrostatic bulk modulus is a single crystal's, in the limit of zero pressure. The minimum conductivity is Cahill's estimate of what vibrations alone would carry in the same solid fully disordered, at high temperature, and isn't the crystal's.", "An elastically stable crystal can still have unstable vibrations.", "The values leave out spin–orbit coupling.", "The remaining notes are on the crystal's structure and ground state.", "Without spin–orbit coupling, the gap in r²SCAN of a compound of Pb, Bi or Po can be far wider than the real one, as it is in PbTe and Bi₂Te₃.", "With spin–orbit coupling a gap in r²SCAN is usually too narrow, so it needn't be nearer the real one than the gap without."], "caution": "Some of these results are doubtful; see the notes after them.", "values": {"bulk_modulus_GPa": 6.3, "shear_modulus_GPa": 13.5, "young_modulus_GPa": 23.7, "poisson_ratio": -0.12, "elastically_stable": true, "elastic_constants_GPa": {"C11": 22.6, "C12": -15.1, "C13": 8.0, "C33": 38.9, "C44": 25.5, "C14": -13.4, "C15": -4.3}, "density_g_per_cm3": 4.33, "hydrostatic_bulk_modulus_GPa": 3.1, "bulk_modulus_bounds_GPa": [3.1, 9.5], "shear_modulus_bounds_GPa": [7.6, 19.5], "universal_anisotropy_index": 9.9, "bulk_over_shear_modulus": 0.47, "young_moduli_along_x_y_z_GPa": [7.1, 7.1, 21.8], "linear_compressibilities_along_x_y_z_per_TPa": [189, 189, -51.9], "longitudinal_sound_speed_km_per_s": 2.37, "transverse_sound_speed_km_per_s": 1.77, "mean_sound_speed_km_per_s": 1.9, "debye_temperature_K": 217, "minimum_lattice_thermal_conductivity_W_per_m_K": 0.49}, "structure": {"cell": {"a": 5.719, "c": 14.936}, "sites": [["Bi", "3a", 0, 0, 0], ["Sc", "3b", 0, 0, 0.5], ["F", "18f", 0.0215, 0.4123, 0.2451]], "relaxed_in": "r²SCAN", "starting_structure": "a calculated one from the Alexandria database"}, "ground_state": {"method": "r²SCAN", "program": "dft", "energy_above_hull_meV_per_atom": 60, "magnetic_order": "none"}, "notes_on_the_results": {"notes": ["The crystal is so anisotropic that its polycrystal's moduli are only a rough guide."]}, "run_times": {"this_property": ["r²SCAN relaxation in a fixed cell for the elastic constants, 4 runs (8 atoms, 5×5×5 k-mesh, 4 steps): 7 to 12 s each on 16 vCPUs (AMD EPYC), summing to 35 s.", "r²SCAN relaxation in a fixed cell for the elastic constants (8 atoms, 5×5×5 k-mesh, 1 step): 7 s on 4 vCPUs (AMD EPYC).", "Together these used 9.8 vCPU-minutes."]}}